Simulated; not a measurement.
{"formula": "BaAgZnSn2", "space_group": "I-4m2", "property": "Bader charges", "method": {"name": "r²SCAN, with Bader's analysis of the density", "program": "our DFT code", "known_error": "In our tests on over 100 crystals, our DFT code's and VASP's mean charges of an element differed by 0.01 e in the median, and by about 0.3 e at most, in perchlorates, where our DFT code's match a calculation with all the electrons."}, "notes": ["A Bader charge is not an oxidation state: in a salt it's usually smaller, and in an alloy it also counts how the atoms share the space.", "Our own script averages the atoms' charges, and gives any maximum of the density on a bond between two like atoms of a non-metal or metalloid to those atoms.", "Electrons between the atoms, as in an electride, count as an atom's unless the density has a maximum there.", "The values leave out spin–orbit coupling."], "structure": {"cell": {"a": 4.783, "c": 11.577}, "sites": [["Ba", "2a", 0, 0, 0], ["Ag", "2c", 0, 0.5, 0.25], ["Zn", "2d", 0, 0.5, 0.75], ["Sn", "4e", 0, 0, 0.3745]], "relaxed_in": "r²SCAN", "starting_structure": "a calculated one from the Open Quantum Materials Database"}, "values": {"mean_charges_e": {"Ba": 1.27, "Ag": -0.42, "Zn": 0.0, "Sn": -0.43}, "mean_basin_volumes_Å3": {"Ba": 28.1, "Ag": 24.1, "Zn": 19.9, "Sn": 30.2}}, "ground_state": {"method": "r²SCAN", "program": "our DFT code", "energy_above_hull_meV_per_atom": 9, "magnetic_order": "none"}, "run_times": {"this_property": ["Our DFT code, r²SCAN single point with Bader charges (5 atoms, 864 k-points): 26 s on 4 vCPUs (AMD EPYC)."]}}